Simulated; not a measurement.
{"formula": "MgZn3O4", "space_group": "Cm", "property": "point defect", "of": {"defect": "Fe on Mg's site"}, "method": {"name": "r²SCAN supercell at one k-point, searched from several starting structures in PBEsol, corrected for its size, and set against HSE06's band edges", "program": "VASP 6.6.1, with our DFT code for the band edges and the permittivity, and pydefect 0.10.1 for the correction", "known_error": "Twenty-nine levels of Ti to Cu, nearly all in tetrahedral semiconductors, were 0.2 eV from measured ones on average, but both in gaps of over 3.5 eV were 0.8 too high; formation energies were 0.5 eV off for Schottky and Frenkel pairs, nearly all in halides, and a like calculation of neutral oxygen vacancies was 0.8 eV off."}, "notes": ["Charges from +4 to −2 were calculated, in a supercell of 72 atoms whose images lie 9.8 Å apart. There, at one mean-value k-point, away from Γ, VASP relaxed 32 defect structures with PBEsol, and then, with r²SCAN, the best at each charge that the defect held. A relaxation stops, often at its first step in the second functional, once it is predicted to gain under 4 meV more in the first or 8 meV in the second, and that gain is counted. One that runs out of steps may have up to 50 meV left. The size correction (after Kumagai and Oba) uses a static permittivity of 7.6 to 8.6 by axis.", "An electron that might trap itself beside it wasn't sought. Only the nearest neighbours are listed, so longer bonds may be left out.", "The remaining notes are on the crystal's structure and ground state.", "The gap of an oxide of Zn, Cd, In or tetravalent Sn in r²SCAN is often half the real one."], "caution": "Some of these results are doubtful; see the notes after them.", "values": {"stable_charges": null, "transition_levels": null, "formation_energy_with_fermi_level_at_valence_band_top_eV": null, "formation_energy_with_fermi_level_in_mid_gap_eV": null}, "structure": {"cell": {"a": 11.784, "b": 3.25, "c": 5.609, "beta": 118.43}, "sites": [["Mg", "2a", 0, 0, 0], ["Zn", "2a", 0.2474, 0, 0.9094], ["Zn", "2a", 0.4985, 0, 0.495], ["Zn", "2a", 0.7481, 0, 0.4147], ["O", "2a", 0.0565, 0, 0.7219], ["O", "2a", 0.3064, 0, 0.3042], ["O", "2a", 0.5571, 0, 0.2204], ["O", "2a", 0.8096, 0, 0.8084]], "relaxed_in": "r²SCAN", "starting_structure": "a calculated one from the Materials Project"}, "ground_state": {"method": "r²SCAN", "program": "our DFT code", "energy_above_hull_meV_per_atom": 25, "magnetic_order": "none"}, "notes_on_the_results": {"notes": ["The band edges are HSE06's, by our DFT code, 3.1 eV apart. Aligned by the mean electrostatic potential, HSE06's valence-band top lies 0.92 eV below r²SCAN's, and its conduction-band bottom 0.34 eV above r²SCAN's, whose gap is 1.81 eV with the supercell's settings. Unless it is said below, a deep level stays put while those edges move, so its depth changes by that edge's shift.", "The defect's levels aren't settled, since at a charge of −1 a run didn't finish or didn't settle.", "The study goes on without counting those runs of the defect, so none of the numbers below is settled. That leaves no calculated state at a charge of −1, though one there may be stable. It may lie far lower, so any formation energy below may be far too high, and any charge beyond those that were calculated is a guess. As the Fermi level rises through the gap, the defect's charge goes from +1 to 0. (+1/0) lies 2.91 eV above the valence-band top and 0.16 eV below the conduction-band bottom.", "At a charge of 0, with four unpaired electrons and 90% of the atoms' spin on one Fe, it has 4 O at 1.97 Å, where Mg had 4 O at 1.96 Å. At a charge of +1, with five unpaired electrons and 84% of the atoms' spin on one Fe, it has 4 O at 1.90 Å, where Mg had 4 O at 1.96 Å.", "Formation energy, not settled: −0.83 eV with the Fermi level in mid-gap (−2.37 eV at the valence-band top and 0.54 eV at the conduction-band bottom), under the conditions of growth that favour the defect most, with chemical potentials, counted from the elements at 0 K, of 0.00 eV for Fe and −3.08 eV for Mg, in equilibrium with elemental Fe, solid ZnO from the Materials Project and solid MgFe₂O₄ from the Materials Project. Where the energy is below zero, the defect would form until it had moved the Fermi level. These energies put the crystal 25 meV per atom above its competing phases of other formulas, which is within the functional's error, so it is taken as level with them, which narrows the chemical potentials' range or fixes them.", "At a charge of 0 the defect can capture a hole from the valence-band top, which frees 2.91 eV. Its luminescence isn't settled, since its levels aren't, so these numbers are only for information. The atoms then move, by 1.0 amu^½ Å in mass-weighted distance, and give 0.56 eV to phonons, so the emission peaks at 2.35 eV. Of that relaxation, 0.27 eV is the correction for the cell's size, mostly for the ions' polarisation beyond it. The motion and its forces are only those within the cell. By the forces that set off that motion, the phonons' mean energy is 68 meV, and so the Huang–Rhys factor is 8.2. That makes the band 0.46 eV wide at half its height in the cold, and 0.49 eV at 300 K. The two states' parabolas cross 2.5 eV up, which is the classical barrier to capture without light. Any error in HSE06's gap passes into these energies.", "At a charge of −1 at least one starting structure didn't settle, or rearranged the whole cell, and is left out. Where Fe has a partly filled d or f shell, its levels are less sure, since r²SCAN misplaces such a shell."]}, "run_times": {"this_property": ["Our DFT code, r²SCAN single point (8 atoms, 96 k-points): 5 s on 4 vCPUs (AMD EPYC 9R45).", "Our DFT code, HSE06 single point with band energies (8 atoms, 108 k-points, bands at 1 k-point): 26 s on 16 vCPUs (AMD EPYC).", "Our DFT code, r²SCAN single point with band energies (8 atoms, 225 k-points, bands at 4 k-points): 7 s on 4 vCPUs (Intel Xeon 6975P-C).", "Our DFT code, r²SCAN DFPT Γ-point phonons, permittivity and Born charges with their ground state (8 atoms, 160 k-points, further k-points of its own for the field's response): 1.8 min on 4 vCPUs (AMD EPYC 9R45).", "pydefect, finite-size charge corrections, 36 runs: 2 to 4 s each on 4 vCPUs (AMD EPYC), summing to 96 s.", "Its runs, timed or not, include those on the perfect crystal, and any on an element, but not those behind its hull of competing phases."]}}